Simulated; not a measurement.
{"material": "bilayer SnCPH₃O₃", "family": "bilayers of layered halides, oxides and other crystals", "design": {"layer": "SnCPH3O3"}, "joint": "bilayer SnCPH₃O₃", "method": "Two layers in vacuum, at 0 K, with their atoms and lattice relaxed in r²SCAN+rVV10 (PAW, 500 eV, and 700 eV for the lattice). They are also pressed up to 1.2 Å closer and relaxed again, and the lower minimum is kept. Stiffnesses are those between the layers' centres of mass, with each plane of atoms free to move as a whole, and that for shear is the mean of two directions. The parted layers keep the joint's lattice. Where a crystal has two unlike gaps that alternate, only one is calculated. Band gaps are found on a k-mesh, where any spin–orbit shift is r²SCAN's, and any shift to HSE06 is interpolated from a mesh that may be coarser. Energies and forces have no spin–orbit coupling or dipole correction. No other stacking, magnetic order or charge-density wave is sought.", "check_against_measurements": {"summary": "The gap was compared with those of 43 bulk crystals (Crystallography Open Database), 36 of them with halogens outermost. On the 40 that gave a value it was 0.02 Å too wide on average, and 0.11 Å off in a change between two of them, against 1.0 Å for predicting none. Only three had gaps under 2 Å, which came out about 0.16 Å too narrow, and without them the error is 0.09 Å against 0.46. All but one had at most 8 atoms in a layer's cell, as only half of the list does. The comparison leaves out hydroxides, which are unchecked, and five layers with pnictogens outermost that had been compared earlier, one of which was 1.1 Å wider than its bulk crystal. The stiffnesses were compared with 13 crystals' each, nearly all from a bulk crystal's elastic constants or vibrations, which needn't be a bilayer's. A change in the shear stiffness was off by a factor of 2.3, against 2.7 for predicting none, and one in the normal stiffness by a factor of 2.6, which is no better than predicting none. Without that same pnictogen the factors are 1.5 and 1.9. The work of separation is unchecked.", "properties": {"gap between the layers": {"bar": "met", "least_change_taken_as_resolved": "0.35 Å"}}, "failed": {"normal stiffness": "an error in a change of 0.96 in the logarithm, against a bar of 0.25 and 0.88 for predicting no change"}}, "start": "The layers began as they lie in a measured crystal, of space group 14 (the Crystallography Open Database's entry 4000254; Chemistry of Materials, 2003). Their gap began at 1.09 Å. Once relaxed, they were pressed 1.2 Å closer and relaxed again, which led to the same energy, within 0.002 J/m².", "spins": "The calculation has no spin polarisation.", "k_mesh": [14, 9], "values": {"normal_stiffness_GPa_per_nm": 36.2, "breathing_mode_per_cm": 29.4, "breathing_mode_share_of_rigid_motion": 0.93, "shear_stiffness_GPa_per_nm": 12.8, "shear_modes_per_cm": [14.4, 18.9], "gap_between_outermost_nuclei_angstrom": 0.839, "nearest_atoms": "O–H", "nearest_distance_angstrom": 2.47, "work_of_separation_J_per_m2": 0.196, "rigid_pull_angstrom_and_J_per_m2": [[-0.358, 0.0443], [-0.178, 0.009], [0.002, 0.0], [0.182, 0.0064], [0.362, 0.0208], [0.542, 0.0387], [0.722, 0.0573], [0.902, 0.0749], [1.082, 0.091]], "one_layer_as_it_lies_in_the_joint": {"method": "HSE06 plus r²SCAN's spin–orbit shift", "band_gap_eV": 4.98}, "bilayer": {"method": "HSE06 plus r²SCAN's spin–orbit shift", "band_gap_eV": 4.95}}, "structure_before_relaxing": {"lattice_angstrom": [[4.6, 0.0, 0.0], [-3.3749, 6.4711, 0.0], [0.0, 0.0, 29.16]], "symbols": ["Sn", "P", "O", "P", "O", "Sn", "O", "O", "O", "C", "O", "C", "H", "H", "H", "H", "H", "H", "Sn", "Sn", "O", "P", "O", "O", "P", "O", "O", "O", "C", "C", "H", "H", "H", "H", "H", "H"], "positions_angstrom": [[0.081, 1.748, 9.408], [1.881, 0.897, 12.122], [1.099, 1.848, 11.224], [-2.106, 4.132, 9.323], [1.623, 3.064, 8.666], [0.693, 4.984, 12.037], [-0.959, 3.479, 10.116], [3.028, 0.244, 11.329], [-2.365, 6.3, 12.779], [2.609, 1.877, 13.43], [1.712, 5.084, 10.221], [-1.378, 5.112, 8.015], [1.914, 2.337, 13.907], [3.081, 1.298, 14.035], [3.218, 2.512, 13.052], [-2.073, 5.573, 7.538], [-0.77, 5.748, 8.393], [-0.906, 4.534, 7.41], [1.144, 4.723, 19.752], [0.532, 1.487, 17.123], [2.184, 2.992, 19.044], [3.332, 2.339, 19.837], [0.126, 4.623, 17.936], [-0.398, 3.407, 20.494], [-0.656, 5.574, 17.038], [-1.803, 6.227, 17.831], [3.59, 0.171, 16.381], [-0.487, 1.387, 18.939], [2.603, 1.359, 21.145], [-1.384, 4.594, 15.73], [3.298, 0.898, 21.622], [2.131, 1.937, 21.75], [1.995, 0.723, 20.767], [-1.993, 3.959, 16.108], [-0.689, 4.134, 15.253], [-1.856, 5.173, 15.125]], "layer": [0, 0, 0, 0, 0, 0, 0, 0, 0, 0, 0, 0, 0, 0, 0, 0, 0, 0, 1, 1, 1, 1, 1, 1, 1, 1, 1, 1, 1, 1, 1, 1, 1, 1, 1, 1]}, "structure": {"lattice_angstrom": [[4.5566, -0.0222, 0.0], [-3.3743, 6.4437, 0.0], [0.0, 0.0, 29.16]], "symbols": ["Sn", "P", "O", "P", "O", "Sn", "O", "O", "O", "C", "O", "C", "H", "H", "H", "H", "H", "H", "Sn", "Sn", "O", "P", "O", "O", "P", "O", "O", "O", "C", "C", "H", "H", "H", "H", "H", "H"], "positions_angstrom": [[0.002, 1.748, 9.475], [1.823, 0.917, 12.188], [1.028, 1.875, 11.294], [-2.147, 4.149, 9.403], [1.532, 3.07, 8.728], [0.6, 4.962, 12.116], [-1.007, 3.488, 10.217], [2.959, 0.25, 11.374], [-2.427, 6.305, 12.873], [2.571, 1.912, 13.465], [1.623, 5.096, 10.293], [-1.399, 5.13, 8.11], [1.801, 2.452, 14.017], [3.122, 1.273, 14.159], [3.257, 2.623, 13.0], [-2.166, 5.646, 7.534], [-0.723, 5.859, 8.562], [-0.824, 4.481, 7.449], [1.181, 4.673, 19.683], [0.583, 1.459, 17.042], [2.19, 2.933, 18.941], [3.329, 2.273, 19.755], [0.155, 4.546, 17.864], [-0.35, 3.351, 20.43], [-0.641, 5.505, 16.97], [-1.777, 6.171, 17.784], [3.609, 0.116, 16.285], [-0.441, 1.325, 18.865], [2.581, 1.291, 21.048], [-1.389, 4.51, 15.693], [3.348, 0.775, 21.624], [2.006, 1.94, 21.709], [1.905, 0.562, 20.596], [-2.075, 3.799, 16.158], [-0.618, 3.97, 15.141], [-1.94, 5.148, 14.999]], "layer": [0, 0, 0, 0, 0, 0, 0, 0, 0, 0, 0, 0, 0, 0, 0, 0, 0, 0, 1, 1, 1, 1, 1, 1, 1, 1, 1, 1, 1, 1, 1, 1, 1, 1, 1, 1]}, "run_times": ["r²SCAN+rVV10 relaxation of the lattice in the DFT code, 2 runs (36 atoms): 819 to 1,386 s each on 16 vCPUs (AMD EPYC).", "r²SCAN+rVV10 relaxation, 3 runs (18 to 36 atoms): 41 to 779 s each on 16 vCPUs (AMD EPYC).", "r²SCAN+rVV10 single points, 39 runs (36 atoms): 100 to 1,520 s each on 16 vCPUs (AMD EPYC, Intel Xeon).", "r²SCAN+rVV10 band edges, 4 runs (18 to 36 atoms): 12 to 241 s each on 16 vCPUs (AMD EPYC, Intel Xeon).", "r²SCAN spin–orbit band edges, 2 runs (18 to 36 atoms): 140 to 181 s each on 60 vCPUs (AMD EPYC, Intel Xeon).", "HSE06 band edges, 2 runs (18 to 36 atoms): 952 to 1,504 s each on 16 vCPUs (AMD EPYC, Intel Xeon)."]}